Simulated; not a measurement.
{"formula": "C34H31NO2", "space_group": "P1", "property": "relaxed structure and formation energy", "method": {"name": "r²SCAN+rVV10", "program": "dft", "known_error": "On molecular and organic crystals with hydrogen in our tests, none with a Hubbard U, it put 14 formation energies 0.1 eV per atom below their measured enthalpies, and made volumes 5% too small, on average. Its competing phases and elements may have used any of our builds. Put on one zero, their energies agreed within 0.13 meV per atom in nine of ten, but about one magnetic run in fifty ended in another state."}, "notes": ["The hull is built from a list of measured and predicted phases of these elements, in the same method. Most of those were relaxed by a learned potential and then loosely by DFT, which in a few left the potential's cell as it was.", "The formation energy leaves out zero-point energy, which matters with so much hydrogen.", "The cohesive energy is relative to free atoms, and not to free molecules.", "An organic compound can lie far above the hull and still keep, since its bonds change only over high barriers.", "The groups are judged by their atoms' distances, and leave out bonds to metals.", "A label such as C1 counts that element's sites, in the structure's order.", "The formation energy is relative to graphite, H₂ molecules, O₂ molecules and N₂ molecules.", "Our list of phases has no other structure of this formula, so none was compared.", "In a crystal of molecules, the gap in r²SCAN+rVV10 was typically 35 to 45% narrower than by G₀W₀ in our tests."], "structure": {"cell": {"a": 5.777, "b": 9.211, "c": 11.716, "alpha": 102.93, "beta": 92.52, "gamma": 99.7}, "sites": [["C", "1a", 0, 0, 0], ["C", "1a", -0.0093, 0.0761, 0.3758], ["C", "1a", -0.0019, 0.7512, 0.6486], ["C", "1a", 0.0433, 0.9813, 0.1127], ["C", "1a", 0.0937, 0.6499, 0.8142], ["C", "1a", 0.107, 0.37, 0.5181], ["C", "1a", 0.1618, 0.7355, 0.7333], ["C", "1a", 0.203, 0.1228, 0.4459], ["C", "1a", 0.2609, 0.2691, 0.5168], ["C", "1a", 0.3812, 0.1037, 0.7499], ["C", "1a", 0.3858, 0.424, 0.2727], ["C", "1a", 0.4442, 0.5777, 0.3254], ["C", "1a", 0.4605, 0.2446, 0.826], ["C", "1a", 0.5268, 0.3598, 0.1902], ["C", "1a", 0.5286, 0.0391, 0.6708], ["C", "1a", 0.588, 0.9084, 0.0067], ["C", "1a", 0.6314, 0.8894, 0.1203], ["C", "1a", 0.6485, 0.6613, 0.2966], ["C", "1a", 0.6876, 0.3227, 0.823], ["C", "1a", 0.6956, 0.5981, 0.7277], ["C", "1a", 0.7268, 0.4503, 0.1648], ["C", "1a", 0.7213, 0.8281, 0.3537], ["C", "1a", 0.7579, 0.1145, 0.6698], ["C", "1a", 0.7715, 0.963, 0.9461], ["C", "1a", 0.7637, 0.6814, 0.6459], ["C", "1a", 0.7742, 0.4827, 0.897], ["C", "1a", 0.8366, 0.255, 0.7458], ["C", "1a", 0.8375, 0.1787, 0.377], ["C", "1a", 0.8603, 0.9252, 0.1741], ["C", "1a", 0.8598, 0.5814, 0.8128], ["C", "1a", 0.8858, 0.3864, 0.0768], ["C", "1a", 0.895, 0.3245, 0.4477], ["C", "1a", 0.9231, 0.9151, 0.2999], ["C", "1a", 0.967, 0.4849, 0.9921], ["H", "1a", 0.043, 0.3711, 0.125], ["H", "1a", 0.0291, 0.6023, 0.0412], ["H", "1a", 0.0528, 0.8159, 0.5843], ["H", "1a", 0.0602, 0.7386, 0.2593], ["H", "1a", 0.1182, 0.4467, 0.9502], ["H", "1a", 0.1446, 0.0446, 0.9542], ["H", "1a", 0.1503, 0.4837, 0.5736], ["H", "1a", 0.2209, 0.0106, 0.1552], ["H", "1a", 0.2267, 0.6358, 0.8769], ["H", "1a", 0.2024, 0.0457, 0.7515], ["H", "1a", 0.2305, 0.3556, 0.2951], ["H", "1a", 0.3227, 0.0442, 0.4453], ["H", "1a", 0.345, 0.7884, 0.7366], ["H", "1a", 0.3334, 0.6325, 0.3873], ["H", "1a", 0.345, 0.2955, 0.8868], ["H", "1a", 0.427, 0.3027, 0.5709], ["H", "1a", 0.4091, 0.8799, 0.966], ["H", "1a", 0.4652, 0.931, 0.6094], ["H", "1a", 0.4835, 0.2411, 0.1448], ["H", "1a", 0.4846, 0.8475, 0.1661], ["H", "1a", 0.5133, 0.5438, 0.7259], ["H", "1a", 0.5656, 0.8814, 0.3553], ["H", "1a", 0.6296, 0.6351, 0.9981], ["H", "1a", 0.634, 0.6903, 0.5791], ["H", "1a", 0.6725, 0.1447, 0.3219], ["H", "1a", 0.737, 0.9776, 0.858], ["H", "1a", 0.782, 0.8404, 0.4459], ["H", "1a", 0.7993, 0.2732, 0.0284], ["H", "1a", 0.7742, 0.4029, 0.4477], ["H", "1a", 0.8751, 0.0666, 0.6082], ["H", "1a", 1.0134, 0.3148, 0.7416], ["O", "1a", 0.1236, 0.8434, 0.3026], ["O", "1a", 0.575, 0.5333, 0.9508], ["N", "1a", 0.7878, 0.5971, 0.2197]], "relaxed_in": "r²SCAN+rVV10", "before_relaxation": {"source": "a measured one from the Crystallography Open Database", "space_group": "P1", "cell": {"a": 5.871, "b": 9.289, "c": 11.82, "alpha": 103.04, "beta": 92.48, "gamma": 99.81}, "sites": [["C", "1a", 0, 0, 0], ["C", "1a", 0.0027, 0.0774, 0.3731], ["C", "1a", 0.0094, 0.7519, 0.6504], ["C", "1a", 0.0474, 0.9819, 0.1105], ["C", "1a", 0.1012, 0.6505, 0.8138], ["C", "1a", 0.1158, 0.3679, 0.5149], ["C", "1a", 0.1678, 0.7344, 0.7332], ["C", "1a", 0.2095, 0.1243, 0.4433], ["C", "1a", 0.2651, 0.268, 0.5136], ["C", "1a", 0.3978, 0.1108, 0.7509], ["C", "1a", 0.4028, 0.4341, 0.2707], ["C", "1a", 0.4636, 0.5845, 0.3229], ["C", "1a", 0.4761, 0.2499, 0.8251], ["C", "1a", 0.5379, 0.3697, 0.1887], ["C", "1a", 0.5407, 0.0453, 0.6737], ["C", "1a", 0.5988, 0.9131, 0.0101], ["C", "1a", 0.6458, 0.8942, 0.1217], ["C", "1a", 0.6645, 0.6665, 0.2939], ["C", "1a", 0.697, 0.327, 0.8218], ["C", "1a", 0.7133, 0.6006, 0.7273], ["C", "1a", 0.7355, 0.4561, 0.1619], ["C", "1a", 0.7402, 0.8312, 0.3507], ["C", "1a", 0.7648, 0.1194, 0.6721], ["C", "1a", 0.7772, 0.9661, 0.9494], ["C", "1a", 0.7807, 0.6841, 0.6477], ["C", "1a", 0.7862, 0.486, 0.8953], ["C", "1a", 0.8425, 0.2592, 0.7464], ["C", "1a", 0.8527, 0.1803, 0.3753], ["C", "1a", 0.8685, 0.9282, 0.1729], ["C", "1a", 0.8714, 0.5823, 0.8113], ["C", "1a", 0.8895, 0.3916, 0.0753], ["C", "1a", 0.9104, 0.3226, 0.4448], ["C", "1a", 0.9344, 0.918, 0.2966], ["C", "1a", 0.9717, 0.4868, 0.9897], ["H", "1a", 0.0276, 0.3749, 0.118], ["H", "1a", 0.028, 0.5919, 0.034], ["H", "1a", 0.057, 0.8099, 0.596], ["H", "1a", 0.0707, 0.761, 0.261], ["H", "1a", 0.1045, 0.4494, 0.952], ["H", "1a", 0.1232, 0.0364, 0.9584], ["H", "1a", 0.1541, 0.4666, 0.5634], ["H", "1a", 0.2028, 0.0061, 0.1445], ["H", "1a", 0.213, 0.6399, 0.8704], ["H", "1a", 0.2441, 0.0597, 0.7532], ["H", "1a", 0.269, 0.3751, 0.2909], ["H", "1a", 0.3143, 0.0567, 0.443], ["H", "1a", 0.3258, 0.7805, 0.7353], ["H", "1a", 0.37, 0.6319, 0.3779], ["H", "1a", 0.3767, 0.2929, 0.8789], ["H", "1a", 0.4072, 0.2983, 0.5615], ["H", "1a", 0.4437, 0.8895, 0.9757], ["H", "1a", 0.4855, 0.95, 0.622], ["H", "1a", 0.4958, 0.2662, 0.1506], ["H", "1a", 0.5222, 0.8573, 0.1629], ["H", "1a", 0.5552, 0.5544, 0.7245], ["H", "1a", 0.6032, 0.8802, 0.3496], ["H", "1a", 0.6357, 0.629, 0.99], ["H", "1a", 0.6694, 0.6949, 0.5909], ["H", "1a", 0.7099, 0.1509, 0.3281], ["H", "1a", 0.7457, 0.979, 0.8731], ["H", "1a", 0.7916, 0.8409, 0.4334], ["H", "1a", 0.806, 0.2922, 0.03], ["H", "1a", 0.8074, 0.3912, 0.4449], ["H", "1a", 0.8656, 0.0744, 0.6201], ["H", "1a", 0.9975, 0.3092, 0.7457], ["O", "1a", 0.1353, 0.8491, 0.2984], ["O", "1a", 0.5885, 0.5367, 0.9472], ["N", "1a", 0.7992, 0.6025, 0.2165]]}}, "values": {"formation_energy_eV_per_atom": -0.07, "energy_above_hull_meV_per_atom": 160, "cohesive_energy_eV_per_atom": 5.14, "band_gap_eV": 4.11, "gap_is_direct": false, "least_direct_gap_eV": 4.14, "density_g_per_cm3": 1.35, "volume_Å3_per_atom": 8.78, "magnetic_order": "none", "covalent_groups_of_non_metals_per_formula_unit": {"C34H31NO2": 1}, "dimensions_of_bonding": 0, "is_polar": true, "nearest_neighbours_Å": {"H–O": 0.97, "C–H": 1.08, "C–N": 1.34, "C–C": 1.39, "C–O": 1.43}, "neighbours": {"C1, C3, C4, C5, C6, C7, C8, C9, C10, C11, C12, C13, C14, C15, C16, C17, C20, C23, C24, C25, C27, C28 and C32": "1 H at 1.08 to 1.09 Å and 2 C at 1.39 to 1.40 Å (C–C–C 119 to 121°)", "C2, C19, C29 and C30": "3 C at 1.39 to 1.53 Å", "C18 and C21": "1 N at 1.34 Å and 2 C at 1.39 to 1.51 Å", "C22, C31 and C34": "2 H at 1.09 to 1.10 Å (106° apart) and 2 C at 1.50 to 1.54 Å (C–C–C 113 to 116°)", "C26 and C33": "1 O at 1.43 Å and 3 C at 1.52 to 1.54 Å", "H1, H2, H3, H5, H6, H7, H8, H9, H10, H11, H12, H13, H14, H15, H16, H17, H18, H19, H20, H21, H22, H24, H25, H26, H27, H28, H29, H30 and H31": "1 C at 1.08 to 1.10 Å", "H4": "1 O at 0.98 Å, facing 1 N at 1.83 Å (O–H···N 143°)", "H23": "1 O at 0.97 Å", "O1 and O2": "1 H at 0.97 to 0.98 Å and 1 C at 1.43 Å", "N": "2 C at 1.34 Å (120° apart)"}, "lowest_mixture_of_other_formulas": [{"formula": "CH4", "space_group": "I-43m", "share_of_atoms": 0.441, "formation_energy_eV_per_atom": -0.258, "structure_is_from": "the Materials Project"}, {"formula": "C", "share_of_atoms": 0.412}, {"formula": "NH3·H2O", "space_group": "Pbca", "share_of_atoms": 0.103, "formation_energy_eV_per_atom": -0.675}, {"formula": "H2O", "space_group": "R-3", "share_of_atoms": 0.044, "formation_energy_eV_per_atom": -1.067, "structure_is_from": "the Materials Project"}], "energy_above_that_mixture_meV_per_atom": 160}, "measured": ["Measured at 120 K: a = 5.871 Å, b = 9.289 Å, c = 11.820 Å, α = 103.04°, β = 92.48° and γ = 99.81° (Kireenko et al., Dalton transactions, 2015; COD 7035258). The relaxed volume is 3.2% smaller. In the measured cell, the relaxed fractional coordinates put every atom but H within 0.07 Å of its measured place, and every H within 0.22 Å. A measured place of H is often rough, above all where it was found with X-rays, which hardly see H and put it too near the atom that it is bonded to."], "notes_on_the_results": {"notes": ["DFT reaches this structure both by itself and after a learned potential has taken the relaxation's first steps. No distortion of lower symmetry was looked for, except any that an order of spins or orbitals brings, so the crystal may be unstable against one.", "The strongest bonds, judged by their lengths, form separate C₃₄H₃₁O₂N groups, and the shortest contact between those is H–H at 2.11 Å. Between atoms other than H it is C–O at 3.36 Å.", "No moments survive from a start with parallel spins.", "The band gap is indirect, from a point near k = (−0.37, 0.03, 0.43) to the zone-boundary point k = (0.5, −0.5, 0.5). The least direct gap lies at the zone-boundary point k = (0.5, 0, −0.5). Here k is in the reciprocal axes of the conventional cell."]}, "run_times": {"relaxation_and_ground_state": ["The learned potential PET-MAD, first guess at the structure, which DFT may not use (68 atoms): 74 s on 4 vCPUs (AMD EPYC).", "r²SCAN+rVV10 single point, 2 runs (68 atoms, spin-polarised): 27 s (16 k-points) and 30 s (20 k-points) on 16 vCPUs.", "r²SCAN+rVV10 relaxation, 3 runs (68 atoms): from 28 s (12 k-points, 10 steps) to 40 s (72 k-points, 2 steps) on 16 vCPUs (AMD EPYC), summing to 1.8 min.", "r²SCAN+rVV10 single point with band energies, 3 runs (68 atoms, 20 k-points): from 19 s (bands at 15 k-points) to 47 s (bands at 68 k-points) on 16 vCPUs (AMD EPYC), summing to 1.7 min.", "Together these used 76 vCPU-minutes."]}}